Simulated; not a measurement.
{"formula": "LaMoO5", "space_group": "P2_1/c", "property": "Seebeck coefficient against doping and temperature", "of": {"carriers": "electrons"}, "method": {"name": "Boltzmann equation at a constant relaxation time, on HSE06's bands with spin–orbit coupling, as our own script fitted them to its levels and r²SCAN's", "program": "The DFT code and BoltzTraP2 26.3.1", "known_error": "In our only tests with gaps over 1 eV in r²SCAN, on three oxides and TiCoSb, whose gaps reach 2.2 eV, it fell short of all 14 measured coefficients, typically by a third. Our checks add no k-points between the lines that a note describes, so a value can occasionally be off by several times what they show, above all where many bands cross near an edge, as in a supercell."}, "notes": ["Each mass is that of one parabolic band with as many electrons and the same conductivity or Seebeck coefficient.", "The values without an axis are for grains of all orientations side by side. In so low a symmetry the axes are the conductivity's principal ones, which are found anew at each doping and temperature.", "While one sign of carrier conducts, the coefficient depends on how the relaxation time changes with energy, and not on its length. The second set of values has scattering in proportion to the density of states, which in doped crystals missed measurements by more, nearly always falling short, and sometimes had the wrong sign.", "The highest power factor is sought among the dopings of 10¹⁷ to 10²¹ per cm³ that give the coefficient the carriers' own sign, and leave the Fermi level within 0.5 eV of the gap.", "Doping only moves the Fermi level in the static crystal's bands, which is crude at 10²¹ per cm³. Phonon drag and polarons are left out, and whether the crystal can be so doped or so heated isn't calculated.", "The remaining notes are on the crystal's structure and ground state.", "The gap in r²SCAN is typically 20 to 30% too narrow, by our tests."], "values": {"net_doping_per_cm3": [1e+18, 1e+19, 1e+20, 1e+21], "seebeck_coefficient_microvolt_per_K": {"300 K": [-654, -456, -258, -72], "600 K": [-718, -519, -321, -129], "900 K": [-762, -564, -366, -172]}, "seebeck_coefficient_with_scattering_by_density_of_states_microvolt_per_K": {"300 K": [-633, -435, -238, -48], "600 K": [-687, -489, -290, -88], "900 K": [-725, -527, -328, -128]}, "seebeck_coefficient_by_axis_microvolt_per_K": {"best conducting": {"300 K": [-657, -458, -260, -68], "600 K": [-714, -515, -317, -122], "900 K": [-756, -558, -360, -165]}, "second": {"300 K": [-654, -456, -258, -72], "600 K": [-716, -517, -319, -125], "900 K": [-757, -558, -360, -164]}, "third": {"300 K": [-621, -423, -230, -125], "600 K": [null, null, null, null], "900 K": [null, null, null, null]}}, "conductivity_over_relaxation_time_1e18_per_ohm_m_s": {"300 K": [0.0099, 0.099, 0.98, 8.4], "600 K": [0.0075, 0.075, 0.74, 6.0], "900 K": [0.005, 0.05, 0.49, 4.1]}, "conductivity_over_relaxation_time_by_axis_1e18_per_ohm_m_s": {"best conducting": {"300 K": [0.015, 0.15, 1.5, 13], "600 K": [0.012, 0.12, 1.1, 9.2], "900 K": [0.0075, 0.075, 0.73, 6.1]}, "second": {"300 K": [0.013, 0.13, 1.3, 11], "600 K": [0.0098, 0.098, 0.96, 7.9], "900 K": [0.0064, 0.064, 0.63, 5.3]}, "third": {"300 K": [0.0014, 0.014, 0.13, 0.92], "600 K": [null, null, null, null], "900 K": [null, null, null, null]}}, "fermi_level_above_the_conduction_band_bottom_eV": {"300 K": [-0.14, -0.08, -0.02, 0.09], "600 K": [-0.33, -0.21, -0.09, 0.05], "900 K": [-0.56, -0.38, -0.2, 0.0]}, "conductivity_mass_in_electron_masses": {"300 K": [2.8, 2.9, 2.9, 3.4], "600 K": [3.8, 3.8, 3.8, 4.7], "900 K": [5.7, 5.7, 5.8, 6.8]}, "seebeck_mass_in_electron_masses": {"300 K": [3.5, 3.5, 3.4, 2.5], "600 K": [2.8, 2.8, 2.8, 2.5], "900 K": [2.7, 2.7, 2.7, 2.5]}, "highest_power_factor_over_relaxation_time_1e10_W_per_m_K2_s": {"300 K": 7.9, "600 K": 12, "900 K": 12}, "doping_at_that_power_factor_per_cm3": {"300 K": 3e+20, "600 K": 5e+20, "900 K": 8e+20}, "seebeck_coefficient_at_that_power_factor_microvolt_per_K": {"300 K": -174, "600 K": -188, "900 K": -194}, "gap_of_these_bands_eV": 3.73}, "structure": {"cell": {"a": 5.417, "b": 13.11, "c": 7.163, "beta": 115.57}, "sites": [["La", "4e", 0.1591, 0.0686, 0.2844], ["Mo", "4e", 0.4157, 0.1329, 0.8544], ["O", "4e", 0.0466, 0.5516, 0.9859], ["O", "4e", 0.2142, 0.0564, 0.9497], ["O", "4e", 0.2844, 0.6601, 0.4278], ["O", "4e", 0.2613, 0.2495, 0.2577], ["O", "4e", 0.4842, 0.5749, 0.8299]], "relaxed_in": "r²SCAN", "starting_structure": "a calculated one from the Alexandria database"}, "ground_state": {"method": "r²SCAN", "program": "dft", "energy_above_hull_meV_per_atom": 59, "magnetic_order": "none"}, "notes_on_the_results": {"notes": ["The bands are r²SCAN's, corrected by a fit to HSE06's own levels at 36 k-points. Near the edges the fit misses a point that is left out of it by about 3 meV, on average.", "The bands have a gap of 3.73 eV, against a gap of 2.61 eV in r²SCAN with spin–orbit coupling. HSE06 places f bands only roughly, so these results would be unreliable if the narrow f bands of La lay near a band edge, which this calculation doesn't tell.", "The sums count the calculated bands' states within 1.2 eV of the band edges, with BoltzTraP2's limit on the Fermi function's argument (fd._FD_XMAX) set to 60. For the second set, our script finds the mean squared velocity at each energy in bins of 0.005 meV, on up to eight randomly shifted k-meshes.", "BoltzTraP2 interpolated the bands from 315 k-points that symmetry leaves distinct, and misses further points near the edges by about 1 meV. The crystal's lattice planes lie up to 13.1 Å apart, so each k-point near a band edge was put on a line of 16 across the zone, at right angles to those planes. As a check, the sums were repeated with lines of half as many, and with a Fourier series that is smoother from one line to the next, each time with other random shifts. That changes the given tables of Seebeck coefficients and conductivities by 5% or less, with a coefficient's size taken as at least 86 μV/K and at most 500. Any that it changes by over 5%, or doesn't give, is null, as is an axis's coefficient wherever its conductivity is. So is any mass or power factor that rests on one, or itself changes by over 10%, or whose best doping isn't settled."]}, "run_times": {"this_property": ["r²SCAN+SOC single point with band energies, 3 runs (28 atoms, 24 k-points): from 34 s (bands at 6 k-points) to 85 s (bands at 63 k-points) on 16 vCPUs (AMD EPYC), summing to 3.0 min.", "Gaussian-process model of a hybrid's correction to the bands, 3 runs: 1 to 2 s each on 4 vCPUs (AMD EPYC), summing to 4 s.", "HSE06+SOC single point with band energies, 5 runs (28 atoms, 10 k-points, bands at 6 k-points, light settings): 92 s to 1.9 min each on 32 vCPUs (AMD EPYC), summing to 8.5 min.", "r²SCAN+SOC single point with band energies, 4 runs (28 atoms, 24 k-points): from 3.0 min to 6.8 min (both of those: bands at 65 k-points) on 16 vCPUs (Intel Xeon), summing to 20 min.", "BoltzTraP2, band interpolation and Boltzmann transport, 3 runs (28 atoms, 12 bands): from 12 s (175 irreducible k-points) to 19 s (315 irreducible k-points) on 4 vCPUs (AMD EPYC), summing to 46 s.", "Together these used 11 vCPU-hours."]}}